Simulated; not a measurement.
{"formula": "Sr3Rh2Zn9", "space_group": "Immm", "property": "electric field gradients and quadrupole couplings", "method": {"name": "r²SCAN", "program": "dft", "known_error": "In our tests on 74 crystals, 83 quadrupole couplings of various elements lay typically 10% from the measured ones, and within 25% four times in five, though small ones can be far off."}, "notes": ["The gradients are for atoms at rest. Vzz is the tensor's principal value of largest size. A coupling is the size of eQVzz/h, for the isotope's tabulated quadrupole moment Q (Stone, IAEA, INDC(NDS)-0833, 2021). A site's number counts its element's sites in the structure's order."], "caution": "Some of these results are doubtful; see the notes after them.", "structure": {"cell": {"a": 4.291, "b": 9.548, "c": 13.453}, "sites": [["Sr", "2a", 0, 0, 0], ["Sr", "4i", 0, 0, 0.2981], ["Rh", "4h", 0, 0.177, 0.5], ["Zn", "2d", 0.5, 0, 0.5], ["Zn", "8l", 0, 0.2827, 0.1099], ["Zn", "8l", 0, 0.346, 0.3479]], "relaxed_in": "r²SCAN", "starting_structure": "a calculated one from the Alexandria database"}, "values": {"sites": {"Sr1": {"Vzz_1e21_V_per_m2": -3.03, "asymmetry": 0.35, "isotope": "87Sr", "quadrupole_coupling_size_MHz": 22.3, "highest_NQR_line_MHz": 3.69}, "Sr2": {"Vzz_1e21_V_per_m2": -4.19, "asymmetry": 0.51, "isotope": "87Sr", "quadrupole_coupling_size_MHz": 30.9, "highest_NQR_line_MHz": 5.04}, "Rh": {"Vzz_1e21_V_per_m2": -1.97, "asymmetry": 0.3}, "Zn1": {"Vzz_1e21_V_per_m2": 3.2, "asymmetry": 0.67, "Vzz_axis": "along c", "isotope": "67Zn", "quadrupole_coupling_size_MHz": 9.44, "highest_NQR_line_MHz": 2.64}, "Zn2": {"Vzz_1e21_V_per_m2": 8.12, "asymmetry": 0.49, "Vzz_axis": "at 75° to its shortest bond (to Zn)", "isotope": "67Zn", "quadrupole_coupling_size_MHz": 24.0, "highest_NQR_line_MHz": 6.89}, "Zn3": {"Vzz_1e21_V_per_m2": 5.35, "asymmetry": 0.98, "isotope": "67Zn", "quadrupole_coupling_size_MHz": 15.8, "highest_NQR_line_MHz": 4.19}}}, "ground_state": {"method": "r²SCAN", "program": "dft", "energy_above_hull_meV_per_atom": 44, "magnetic_order": "none"}, "notes_on_the_results": {"notes": ["At Sr1, Sr2 and Rh, a coarser mesh of k-points may change the gradient by up to a quarter, or by 0.04 × 10²¹ V/m² where it is small.", "Where the asymmetry is near 1, Vzz's sign and axis say little."]}, "run_times": {"this_property": ["r²SCAN single point with electric field gradients, 2 runs (14 atoms): 11 s (324 k-points) and 18 s (675 k-points) on 16 vCPUs (AMD EPYC)."]}}